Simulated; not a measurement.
{"formula": "In2AlCrS6", "space_group": "C2/c", "property": "Bader charges", "method": {"name": "r²SCAN, with Bader's analysis of the density", "program": "our DFT code", "known_error": "In our tests on over 100 crystals, our DFT code's and VASP's mean charges of an element differed by 0.01 e in the median, and by about 0.3 e at most, in perchlorates, where our DFT code's match a calculation with all the electrons."}, "notes": ["A Bader charge is not an oxidation state: in a salt it's usually smaller, and in an alloy it also counts how the atoms share the space.", "Our own script averages the atoms' charges, and gives any maximum of the density on a bond between two like atoms of a non-metal or metalloid to those atoms.", "The remaining notes are on the crystal's structure and ground state.", "r²SCAN can choose the wrong magnetic order, or give one to a crystal that really has none."], "caution": "The crystal's structure or ground state is in some doubt; see the notes after the results.", "structure": {"cell": {"a": 12.05, "b": 11.002, "c": 6.384, "beta": 99.16}, "sites": [["In", "8f", 0.1826, 0.0991, 0.2923], ["Al", "4e", 0, 0.7507, 0.25], ["Cr", "4e", 0, 0.416, 0.25], ["S", "8f", 0.1041, 0.4158, 0.6128], ["S", "8f", 0.1145, 0.2775, 0.0875], ["S", "8f", 0.1266, 0.1018, 0.6431]], "relaxed_in": "r²SCAN", "starting_structure": "a calculated one from the Alexandria database"}, "values": {"mean_charges_e": {"In": 1.37, "Al": 2.37, "Cr": 1.44, "S": -1.09}, "mean_basin_volumes_Å3": {"In": 18.3, "Al": 4.7, "Cr": 10.1, "S": 26.3}}, "ground_state": {"method": "r²SCAN", "program": "our DFT code", "energy_above_hull_meV_per_atom": 62, "magnetic_order": "antiferromagnetic"}, "notes_on_the_results": {"notes": ["The remaining notes are on the crystal's structure and ground state.", "Without a U, the gap in r²SCAN of a compound with moments on an open d shell can be several times too narrow."]}, "run_times": {"this_property": ["Our DFT code, r²SCAN single point with Bader charges (40 atoms, 48 k-points, spin-polarised): 85 s on 16 vCPUs (AMD EPYC)."]}}